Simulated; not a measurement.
{"formula": "Gd2Fe17", "space_group": "R-3m", "property": "magnetic ground state among collinear orders", "method": {"name": "r²SCAN", "program": "dft", "known_error": "On metals of V to Ni other than oxides and halides in our tests, it told rightly whether a magnet has a net moment or is an antiferromagnet in 82 of 96, made strong magnets' net moments 14% too large on average, and gave moments to 13 of 22 that have no magnetic order. Its competing phases and elements may have used any of our builds. Put on one zero, their energies agreed within 0.13 meV per atom in nine of ten, but about one magnetic run in fifty ended in another state."}, "notes": ["The moments are spins alone, and a site's is that within a sphere whose radius is about 0.4 of its atom's shortest bond.", "A label such as Fe1 counts that element's sites, in the structure's order.", "Moments that are too large can reverse the polarisation's sign, as they do in iron.", "r²SCAN puts the magnetic metals Cr, Fe and Co too low in energy beside many of their compounds, so one that has been made can seem unstable, most of all where that element is among its competing phases.", "In our tests r²SCAN made most magnetic metals' net moments too large, a few by over half. A weak moment can be several times too large, and even a large one may not be real."], "caution": "Some of these results are doubtful; see the notes after them.", "structure": {"cell": {"a": 8.582, "c": 12.369}, "sites": [["Gd", "6c", 0, 0, 0.3402], ["Fe", "6c", 0, 0, 0.0966], ["Fe", "9d", 0.5, 0, 0.5], ["Fe", "18f", 0.2918, 0, 0], ["Fe", "18h", 0.166, 0.834, 0.1783]], "relaxed_in": "r²SCAN", "starting_structure": "a measured one from the Crystallography Open Database"}, "values": {"magnetic_order": "ferrimagnetic", "kind_of_order_is_decided_in_this_method": true, "net_moment_μB_per_formula_unit": 28.88, "magnetisation_T": 1.28, "site_moments_μB": {"Gd": -7.42, "Fe1": 2.93, "Fe2": 2.61, "Fe3": 2.82, "Fe4": 2.81}, "spin_polarisation_at_fermi_level_percent": -48, "list_of_orders": [{"order": "the ground state's order (spins opposed in none of the Fe1–Fe1 pairs at 2.40 Å, none of the Fe2–Fe3 pairs at 2.45 Å, none of the Fe2–Fe4 pairs at 2.47 Å, none of the Fe1–Fe2 pairs at 2.62 Å and all of the Fe1–Gd pairs at 3.02 Å)", "energy_meV_per_magnetic_atom": -58}, {"order": "parallel spins", "energy_meV_per_magnetic_atom": 0}, {"order": "spins opposed in none of the Fe1–Fe1 pairs at 2.40 Å, 1/3 of the Fe2–Fe3 pairs at 2.45 Å, none of the Fe2–Fe4 pairs at 2.47 Å, none of the Fe1–Fe2 pairs at 2.62 Å and all of the Fe1–Gd pairs at 3.02 Å", "energy_meV_per_magnetic_atom": 66}, {"order": "spins opposed in all of the Fe1–Fe1 pairs at 2.40 Å, none of the Fe2–Fe3 pairs at 2.45 Å, none of the Fe2–Fe4 pairs at 2.47 Å, half of the Fe1–Fe2 pairs at 2.62 Å and half of the Fe1–Gd pairs at 3.02 Å", "energy_meV_per_magnetic_atom": 78}]}, "measured": ["Measured: saturation magnetisation 1.02 T (Th2Zn17 type, 4.2 K).", "Measured: saturation moment per atom 1.21 μB (Th2Zn17 type, 4.2 K)."], "ground_state": {"method": "r²SCAN", "program": "dft", "energy_above_hull_meV_per_atom": 5}, "notes_on_the_results": {"notes": ["By their coarse meshes of k-points, the list's energies can be several meV off.", "The polarisation is averaged over about 0.1 eV, and is negative since it favours the minority spin.", "Spins are parallel out to 2.77 Å, and opposed in all of the Fe1–Gd pairs at 3.01 Å and in all of the Fe3–Gd pairs at 3.06 Å.", "This is the lowest state found from 81 collinear starts. The list's distances and energies, per Gd or Fe atom, are from rougher runs with fewer k-points, on the structure relaxed from parallel spins. With the two compared states relaxed and with the full k-points, this state lies 59 meV per Gd or Fe atom below parallel spins. The list leaves out further states, from +87 up."]}}